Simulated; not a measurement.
{"formula": "NaGaGeO4", "space_group": "I-4", "property": "spin–orbit splittings at the band edges", "method": {"name": "r²SCAN with spin–orbit coupling", "program": "dft", "known_error": "In our tests on 11 semiconductors with no atom heavier than tellurium, r²SCAN's split-off energies were typically 5% under the measured ones (in Carrier and Wei, arXiv:cond-mat/0403409), while its gaps are usually too narrow, and its spin splittings have had only one test against measurement (Sakano et al., arXiv:1205.3005)."}, "notes": ["The bands, and so the gap, were made self-consistent with spin–orbit coupling, with no atom moved.", "Coordinates of k are in the reciprocal axes of the conventional cell.", "The remaining notes are on the crystal's structure and ground state.", "The gap in r²SCAN is typically 20 to 30% too narrow, by our tests."], "structure": {"cell": {"a": 5.099, "c": 7.661}, "sites": [["Na", "2a", 0, 0, 0], ["Ga", "2c", 0, 0.5, 0.25], ["Ge", "2b", 0, 0, 0.5], ["O", "8g", 0.1607, 0.2425, 0.3776]], "relaxed_in": "r²SCAN", "starting_structure": "a calculated one, made by putting other elements into a structure from the Materials Project or the Crystallography Open Database and relaxing it with the learned potential PET-OMat"}, "values": {"r²SCAN_gap_without_the_coupling_eV": 4.06, "r²SCAN_gap_with_the_coupling_eV": 4.06, "valence_top_at": "zone-boundary point k = (0.5, 0, 0.5)", "conduction_bottom_at": "Γ", "valence_spin_splitting_meV": 0, "valence_spin_splitting_coefficient_α_eV_Å": "under 0.05", "conduction_spin_splitting_meV": 0, "conduction_spin_splitting_coefficient_α_eV_Å": "under 0.05"}, "ground_state": {"method": "r²SCAN", "program": "dft", "energy_above_hull_meV_per_atom": 21, "magnetic_order": "none"}, "notes_on_the_results": {"notes": ["Without the coupling, neither edge is a threefold level that lies clear of the other bands, so no split-off energy is given.", "Spins at the valence edge: the band's two branches lie within 1 meV of each other. Near the zone-boundary point k = (0.5, 0, 0.5) they have no splitting that is linear in k, or one with a coefficient under 0.05 eV Å. The fit gives about 0.009, which is too small to be resolved here.", "Spins at the conduction edge: the band's two branches lie within 1 meV of each other. Near Γ they have no splitting that is linear in k, or one with a coefficient under 0.05 eV Å.", "The remaining notes are on the crystal's structure and ground state.", "The crystal lies 21 meV per atom above another structure of this formula, one built by analogy with a form of NaGaSiO₄, in space group P6_3."]}, "run_times": {"this_property": ["r²SCAN+SOC single point with band energies (7 atoms, 5×5×5 k-mesh, with a search for the band edges over many further k-points): 8 s on 16 vCPUs (Intel Xeon)."]}}